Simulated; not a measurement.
{"formula": "ZnCo3F8", "space_group": "C222", "property": "a calculation that gave no result", "of": {"calculation": "magnetocrystalline anisotropy", "settings": {"functional": "r2SCAN", "self-consistent": false}}, "method": {"name": "magnetocrystalline anisotropy, for the crystal as relaxed in r²SCAN+U (U = 2.3 eV on Co)", "program": "dft"}, "notes": ["The remaining notes are on the crystal's structure and ground state.", "In our tests on five chlorides and bromides, the gap in r²SCAN with a U was up to 1.5 eV too narrow. We have tested no fluoride, whose gap may be several eV too narrow.", "r²SCAN+U can choose the wrong magnetic order, or give one to a crystal that really has none."], "caution": "The crystal's structure or ground state is in some doubt; see the notes after the results.", "structure": {"cell": {"a": 5.436, "b": 9.515, "c": 6.083}, "sites": [["Zn", "2a", 0, 0, 0], ["Co", "2d", 0, 0, 0.5], ["Co", "4k", 0.25, 0.25, 0.2487], ["F", "4g", 0, 0.215, 0], ["F", "4h", 0, 0.2145, 0.5], ["F", "8l", 0.2403, 0.0339, 0.2474]], "relaxed_in": "r²SCAN+U (U = 2.3 eV on Co)", "starting_structure": "a calculated one from the Alexandria database"}, "ground_state": {"method": "r²SCAN+U", "program": "dft", "energy_above_hull_meV_per_atom": 86, "magnetic_order": "ferrimagnetic", "kind_of_order_is_decided_in_this_method": false}, "notes_on_the_results": {"notes": ["The anisotropy is not settled, since the spins' response to spin–orbit coupling comes out unstable. An unstable response may be the method's fault, or the calculated collinear order may be no minimum.", "The remaining notes are on the crystal's structure and ground state.", "The magnetic order is undecided, since the lowest states are too close to rank with confidence."]}, "run_times": {"this_calculation": ["r²SCAN single point with force-theorem magnetic anisotropy, stopped by an error, 3 runs (12 atoms, 72 k-points, spin-polarised): 73 s to 1.8 min each on 16 vCPUs (AMD EPYC), summing to 4.6 min."]}}